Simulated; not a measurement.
{"formula": "AgPt2Te3", "space_group": "P-3m1", "property": "optical response and colour of a metal", "method": {"name": "r²SCAN", "program": "dft", "known_error": "In our tests on 21 metals, its reflectance near 633 nm missed the measured one by 4 percentage points in the median, but by 19 to 28 in copper, TiN and AuAl₂, and in an earlier test by 38 in VN."}, "notes": ["The spectrum is that of independent particles, without local fields or spin–orbit coupling. The free electrons' damping isn't calculated, but taken as 0.1 eV. The transitions between bands are smeared by 0.1 eV, and their lifetimes, which would smooth peaks and dips, are left out.", "A reflectance is a flat surface's at normal incidence, and the colour is that of its mirror reflection in daylight. They and ε are means over polarisations. The film is free-standing and has that mean ε, and the sunlight is AM1.5G. The sphere is far smaller than the wavelength, and a value for a range is a mean over photon energy.", "The remaining notes are on the crystal's structure and ground state.", "r²SCAN puts Cu's and Ag's filled d levels too high, so such a compound's gap is typically 0.6 to 1.1 eV too narrow, and can close."], "caution": "Some of these results are doubtful; see the notes after them.", "structure": {"cell": {"a": 7.964, "c": 5.371}, "sites": [["Ag", "2d", "1/3", "2/3", 0.3173], ["Pt", "1a", 0, 0, 0], ["Pt", "3e", 0.5, 0, 0], ["Te", "6i", 0.174, 0.826, 0.7532]], "relaxed_in": "r²SCAN", "starting_structure": "a calculated one from the Alexandria database"}, "values": {"unscreened_plasma_energy_of_free_electrons_eV": null, "polarisation_of_plasmon_and_onset": "none, as they are those of the mean ε", "lowest_plasmon_eV": null, "interband_onset_eV": null, "reflectance_percent": {"450 nm": 53, "550 nm": 56, "633 nm": 54, "650 nm": 54}, "permittivity_at_633_nm": {"ε1": 11, "ε2": 27}, "interband_ε2": {"0.5 eV": 22, "0.75 eV": 24, "1 eV": 24, "1.25 eV": 20, "1.5 eV": 20, "2 eV": 27, "3 eV": 15, "5 eV": 8.6}, "colour_CIELAB": {"L*": 79, "a*": -2, "b*": 1, "C*": 3}, "sunlight_absorbed_by_an_opaque_piece_percent": 48, "daylight_through_a_10_nm_film_percent": 17, "width_of_hyperbolic_range_eV": 0.0, "absorption_of_a_small_sphere_in_water_um2_per_um3": {"400 to 700 nm": 12, "700 to 1350 nm": 3.5}, "mean_interband_ε2_from_800_to_2500_nm": 22}, "ground_state": {"method": "r²SCAN", "program": "dft", "energy_above_hull_meV_per_atom": 23, "magnetic_order": "none"}, "notes_on_the_results": {"notes": ["In this method it is a semimetal, whose few free carriers depend on how the Fermi level is smeared. Their plasma energy comes out about 1.3 eV (1.3 across c and 1.1 along c), which is too rough to count as a value, and the plasmon gets none either.", "Up to 8 eV, the mean ε₂ of the transitions between bands has local peaks of 25 at 0.9 eV and 27 at 2.0 eV. It is already over 1 at 0.3 eV, the lowest energy that is looked at, so no onset is given.", "At 633 nm, depending on the polarisation, it reflects 56% across c and 50% along c, a contrast of 6 points.", "The absorption of a small sphere of it in water has no strong, clear peak between 0.5 and 5 eV, but rises to 55 μm² per μm³ by 5 eV. The sphere's plasmon needs ε₁ near −3.5 and a small ε₂.", "From 3.49 eV to 4.16 eV, ε₁ is negative for one polarisation and positive for another, and that is the widest of several such stretches. But to count as hyperbolic it has to be larger in size than ε₂ in both, and no such range is 0.05 eV wide. Within that stretch it comes nearest at 3.66 eV, where ε is −1.8 + 8.0i across c and 1.6 + 7.2i along c.", "The remaining notes are on the crystal's structure and ground state.", "Spin–orbit coupling takes the ground state's density of states at the Fermi level from 0.15 to 0.18 per eV per atom."]}, "run_times": {"this_property": ["r²SCAN single point with independent-particle optics (12 atoms, 243 k-points, 206 bands, k·p interpolation between the k-points): 1.9 min on 4 vCPUs (AMD EPYC)."]}}